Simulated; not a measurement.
{"formula": "Pt4AuZn", "space_group": "P4/mmm", "property": "electric field gradients and quadrupole couplings", "method": {"name": "r²SCAN", "program": "dft", "known_error": "These runs use's own PAW data, which differ from the ground state's."}, "notes": ["The gradients are for atoms at rest. Vzz is the tensor's principal value of largest size. A coupling is the size of eQVzz/h, for the isotope's tabulated quadrupole moment Q (Stone, IAEA, INDC(NDS)-0833, 2021). A site's number counts its element's sites in the structure's order.", "Spin–orbit coupling is left out, which can move the gradients at and beside Pt and Au. In our tests it moved some heavy elements' by next to nothing, and Bi's in Bi₂Se₃ by over half."], "caution": "Some of these results are doubtful; see the notes after them.", "values": {"sites": {"Pt1": {"Vzz_1e21_V_per_m2": 4.89, "asymmetry": 0.0}, "Pt2": {"Vzz_1e21_V_per_m2": -3.48, "asymmetry": 0.0}, "Au": {"Vzz_1e21_V_per_m2": -2.25, "asymmetry": 0.0, "Vzz_axis": "along c", "isotope": "197Au", "quadrupole_coupling_size_MHz": 29.8, "highest_NQR_line_MHz": 14.9}, "Zn": {"Vzz_1e21_V_per_m2": -2.83, "asymmetry": 0.0, "isotope": "67Zn", "quadrupole_coupling_size_MHz": 8.34, "highest_NQR_line_MHz": 2.5}}}, "structure": {"cell": {"a": 2.791, "c": 11.758}, "sites": [["Pt", "2g", 0, 0, 0.3488], ["Pt", "2h", 0.5, 0.5, 0.1779], ["Au", "1a", 0, 0, 0], ["Zn", "1d", 0.5, 0.5, 0.5]], "relaxed_in": "r²SCAN", "starting_structure": "a calculated one from the Alexandria database"}, "ground_state": {"method": "r²SCAN", "program": "dft", "energy_above_hull_meV_per_atom": 65, "magnetic_order": "none"}, "notes_on_the_results": {"notes": ["At Au, a coarser mesh of k-points changes the gradient by 6%.", "By Löwdin's projections in the DFT code, Au's d orbitals hold 9.70 electrons, and dxy + dx²−y² − (dxz + dyz)/2 − dz² is +0.01, with z along the axis of Vzz. These counts move charge from anions to cations, so they compare only between sites with like neighbours, and to about 0.03 electron. A positive imbalance makes Vzz more positive, but uneven p orbitals, which aren't counted, often outweigh it.", "The gradient at Pt1 and Pt2 is what is left of large parts that cancel.", "The gradient at Au is less sure than the known error says. Those of linear gold(I) were 11 to 38% too small, and those of square-planar gold(III) up to 1.9 mm/s off, most of all where the measured one is near zero.", "At Pt1, Pt2 and Zn, a coarser mesh of k-points may change the gradient by up to a quarter, or by 0.04 × 10²¹ V/m² where it is small.", "We haven't compared a gradient at Pt1 and Pt2 with measurement, so the known error doesn't cover it."]}, "run_times": {"this_property": ["r²SCAN single point with electric field gradients (6 atoms, 4,410 k-points): 36 s on 4 vCPUs (Intel Xeon).", "r²SCAN single point with electric field gradients on a coarser k-mesh as a check (6 atoms, 2,048 k-points): 69 s on 4 vCPUs (Intel Xeon).", "r²SCAN single point (6 atoms, 972 k-points): 18 s on 4 vCPUs (AMD EPYC).", "Together these used 8.2 vCPU-minutes."]}}